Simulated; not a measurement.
{"formula": "MgSiAsP", "space_group": "Cc", "property": "point defect", "of": {"defect": "Gd on Mg's site"}, "method": {"name": "HSE06 supercell at one k-point, with the atoms held where r²SCAN left them after a search in PBEsol, and corrected for its size, with the 4f electrons of Gd held in the core, as many as Gd³⁺ has", "program": "VASP 6.6.1, with our DFT code for the band gap and the permittivities, and pydefect 0.10.1 for the correction", "known_error": "This sort of defect wasn't checked systematically, but donors' levels deeper than 0.1 eV were 0.3 eV from measured ones on average, and anion vacancies' 0.5 eV; any level at which the 4f shell of Gd gains or loses an electron is missing, and so is any charge that needs one."}, "notes": ["Charges from +1 to −3 were calculated, in a supercell of 48 atoms whose images lie 10.5 Å apart. There, at one mean-value k-point, away from Γ, VASP relaxed 19 defect structures with PBEsol, and then, with r²SCAN, the best at each charge that the defect held. A relaxation stops, often at its first step in the second functional, once it is predicted to gain under 4 meV more in the first or 8 meV in the second, and that gain is counted. One that runs out of steps may have up to 50 meV left. The size correction (after Kumagai and Oba) uses a static permittivity of 10.4 to 10.7 by axis.", "The 4f electrons of Gd are held in the core, so any band edge, level or trapping that they would bring is left out.", "Only the nearest neighbours are listed, so longer bonds may be left out.", "A shallow level's depth isn't the hybrid's own, since the model takes its mass and permittivity from the study in r²SCAN.", "The remaining notes are on the crystal's structure and ground state.", "The gap in r²SCAN is typically 20 to 30% too narrow, by our tests."], "values": {"host_band_gap_eV": 1.86, "stable_charges": [1, 0], "transition_levels": [{"charges": "+1/0", "above_valence_band_eV": 1.82, "below_conduction_band_eV": 0.04, "kind": "shallow donor"}]}, "structure": {"cell": {"a": 8.232, "b": 8.232, "c": 6.594, "beta": 127.78}, "sites": [["Mg", "4a", 0, 0.1317, 0], ["Si", "4a", 0.0118, 0.3802, 0.4996], ["As", "4a", 0.1519, 0.1429, 0.7494], ["P", "4a", 0.1127, 0.3969, 0.2502]], "relaxed_in": "r²SCAN", "starting_structure": "a calculated one from the Open Quantum Materials Database"}, "ground_state": {"method": "r²SCAN", "program": "our DFT code", "energy_above_hull_meV_per_atom": 2, "magnetic_order": "none"}, "notes_on_the_results": {"notes": ["VASP then ran HSE06 on three of the defect's structures and on the perfect cell, with the atoms held. Those are the states that were stable in r²SCAN or might become so, and the hybrid hasn't tested any other charge. The valence-band top is the perfect cell's highest level, moved by r²SCAN's step from its k-point to the true top, and the gap of 1.9 eV is HSE06's by our DFT code.", "As the Fermi level rises through the gap, the defect's charge goes from +1 to 0. (+1/0) is shallow: no deeper state of its electron was found, and a hydrogen-like model with a calculated band mass of 0.35 free-electron masses binds it by roughly 0.044 eV. No negative state was found to be stable in the gap (though the crossing (+1/−1) lies only 0.19 eV inside the conduction band).", "Counting from the valence-band top, the study from r²SCAN's energies, in the same gap, has (+1/0) shallow, about 0.044 eV from the conduction-band bottom by a hydrogen-like model.", "At a charge of +1, it has 2 P at 2.71 Å and 2 As at 2.78 Å, where Mg had 2 P at 2.55 Å and 2 As at 2.62 Å."]}, "run_times": {"this_property": ["Our DFT code, r²SCAN single point (8 atoms, 60 k-points): 7 s on 4 vCPUs (AMD EPYC).", "Our DFT code, HSE06 single point with band energies (8 atoms, 60 k-points, bands at 4 k-points): 65 s on 16 vCPUs (AMD EPYC).", "Our DFT code, r²SCAN single point with band energies (8 atoms, 5×5×5 k-mesh, bands at 4 k-points): 13 s on 4 vCPUs (AMD EPYC).", "Our DFT code, r²SCAN DFPT Γ-point phonons, permittivity and Born charges with their ground state (8 atoms, 80 k-points, further k-points of its own for the field's response): 46 s on 16 vCPUs (AMD EPYC).", "pydefect, finite-size charge corrections, 22 runs: 1 to 3 s each on 4 vCPUs, summing to 53 s.", "Its runs, timed or not, include those on the perfect crystal, and the semilocal search for the defect's structures."]}}